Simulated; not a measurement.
{"formula": "Y3Ag4Sn4", "space_group": "Immm", "property": "orbital make-up of the electronic states", "method": {"name": "r²SCAN, with Löwdin's projections of the states", "program": "our DFT code", "known_error": "In our tests on 61 crystals, our DFT code and VASP agreed within 0.05 eV on a centre and 1 point on a share nine times in ten, but another choice of orbitals often changes a share by 10 to 60% of itself, and typically moves a centre by 0.1 eV, or by 0.3 for an early metal's d and 0.7 for a metal's p."}, "notes": ["Our DFT code projects the states on free atoms' orbitals, made orthogonal by Löwdin's method, and our own script averages over energy, so counts and shares are approximate.", "A shell's centre is the mean energy of the middle 80% of its filled states, over all its element's atoms, and its marks are the means around their 10% and 90% points. Its count includes its share of the bonds, so a formally empty shell has one too.", "Energies are from the Fermi level, and states are counted down to −12 eV, or −17 for Y 4d, Sn 5s and Sn 5p. A shell may have gaps between its marks, so its centre is a mean and needn't be a level. Weight in a distant band can pull a mark far out, and the centre too.", "Densities of states are of both spins, and are converged to about 5%, except beside narrow peaks and in dips. Those at the Fermi level are averaged over about 0.1 eV, so beside a steep edge they take in its tail.", "The rest of the states lies in shells that aren't named, such as most elements' outer s, or in no orbital, as between the atoms. Most metals' empty p shells aren't projected on, so their neighbours' counts and shares take in part of that weight.", "The d shell of Y is wide enough to take in part of the neighbours' states, so its weight in the filled states and at the Fermi level can be too high.", "These states are calculated without spin–orbit coupling, which would split Sn 5p.", "The remaining notes are on the crystal's structure and ground state.", "r²SCAN puts grey tin, the reference for Sn, about 0.1 eV per atom too far below white tin, the metal (against the real difference in Mehl et al., arXiv:2010.07168). So a metal's formation energy can be about 0.1 eV too high for each Sn atom, as our fit to measured intermetallics also finds, with a wide scatter. That changes its energy above the hull only where elemental Sn is a competing phase."], "values": {"filled_shells": {"Y 4d": {"electrons_per_atom": 2.1, "centre_eV": -2.2, "lower_mark_eV": -6.8, "upper_mark_eV": -0.4}, "Ag 4d": {"electrons_per_atom": 9.8, "centre_eV": -5.37, "lower_mark_eV": -6.1, "upper_mark_eV": -4.3}, "Sn 5s": {"electrons_per_atom": 1.4, "centre_eV": -7.9, "lower_mark_eV": -9.3, "upper_mark_eV": -3.3}, "Sn 5p": {"electrons_per_atom": 3.3, "centre_eV": -2.7, "lower_mark_eV": -5.9, "upper_mark_eV": -0.8}}, "states_at_the_fermi_level_per_eV_per_atom": 0.21, "mean_states_per_eV_per_atom_in_ranges_from_the_fermi_level": {"−1.5 to 0 eV": 0.49, "−0.3 to 0 eV": 0.26, "0 to 0.3 eV": 0.18, "0 to 1.5 eV": 0.34}, "shares_at_the_fermi_level_percent": {"Y 4d": 53, "Sn 5p": 31, "Ag 4d": 7, "Sn 5s": 2, "the rest": 7}, "states_at_the_fermi_level_per_eV_per_atom_of_its_element": {"Y 4d": 0.4, "Ag 4d": 0.04, "Sn 5s": 0.013, "Sn 5p": 0.18}}, "structure": {"cell": {"a": 4.563, "b": 7.347, "c": 15.232}, "sites": [["Y", "2a", 0, 0, 0], ["Y", "4j", 0.5, 0, 0.3713], ["Ag", "8l", 0, 0.3028, 0.3285], ["Sn", "4h", 0, 0.1951, 0.5], ["Sn", "4i", 0, 0, 0.2149]], "relaxed_in": "r²SCAN", "starting_structure": "a calculated one, made by putting other elements into a structure from the Materials Project or the Crystallography Open Database and relaxing it with the learned potential PET-OMat"}, "ground_state": {"method": "r²SCAN", "program": "our DFT code", "energy_above_hull_meV_per_atom": 2, "magnetic_order": "none"}, "notes_on_the_results": {"notes": ["Within 1.5 eV of the Fermi level the density of states, per eV and atom and averaged over about 0.1 eV, is highest (0.79) at −1.35 eV. It stays above half of that from −1.93 to −0.58 eV, which reaches beyond those 1.5 eV. Within 1.5 eV of the Fermi level it is lowest (0.18) at +0.15 eV."]}, "run_times": {"this_property": ["Our DFT code, r²SCAN single point with density of states (11 atoms, 8×8×8 k-mesh, 15×15×15 k-mesh for the density of states): 59 s on 16 vCPUs (AMD EPYC)."]}}